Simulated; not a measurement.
{"formula": "BaGaGeH", "space_group": "P3m1", "property": "dielectric response", "method": {"name": "r²SCAN perturbation theory, at 0 K", "program": "dft", "known_error": "In our tests against measurements, in r²SCAN, electronic permittivities of main-group and closed-shell compounds were typically 4% too high (65 crystals), and static ones from 20 to 40 were 16% off (20, mostly measured at room temperature)."}, "notes": ["In our tests on crystals that have gaps under 1.5 eV and no Pb or Bi, the electronic permittivity was up to 40% off.", "The indices and the reflectance, at normal incidence, hold well below the gap and above the vibrations, and the polarisability is by Clausius and Mossotti's relation. A single permittivity is a mean over directions, and the single index and the reflectance follow from the mean electronic permittivity. The principal indices are listed lowest first, and the birefringence is their spread.", "Tensors have x along a and y in the plane of a and b, and a Born tensor is that of the atom at its site's listed position, with a row for each direction of the field.", "The listed frequencies are harmonic, at Γ and transverse, with each degenerate set given once. Stability away from Γ wasn't calculated.", "The static permittivity is for a cell that keeps its shape, so it leaves out any part from a piezoelectric strain."], "caution": "Some of these results are doubtful; see the notes after them.", "values": {"static_permittivity": 21.3, "electronic_permittivity": 15.5, "ionic_permittivity": 5.74, "refractive_index": 3.94, "principal_refractive_indices": [3.279, 4.237, 4.237], "birefringence": 0.958, "reflectance_below_the_gap": 0.355, "electronic_polarisability_Å3_per_formula_unit": 16.8, "static_permittivity_tensor": [[22.4, 0, 0], [0, 22.4, 0], [0, 0, 19.1]], "electronic_permittivity_tensor": [[17.9, 0, 0], [0, 17.9, 0], [0, 0, 10.8]], "born_charges_e": [{"site": "Ba", "mean": 2.34, "tensor": [[2.07, 0, 0], [0, 2.07, 0], [0, 0, 2.87]]}, {"site": "Ga", "mean": 1.63, "tensor": [[1.94, 0, 0], [0, 1.94, 0], [0, 0, 1.02]]}, {"site": "Ge", "mean": -2.34, "tensor": [[-2.52, 0, 0], [0, -2.52, 0], [0, 0, -1.96]]}, {"site": "H", "mean": -1.63, "tensor": [[-1.48, 0, 0], [0, -1.48, 0], [0, 0, -1.93]]}], "infrared_active_frequencies_cm-1": [101, 110, 151, 231, 863, 1206], "permittivity_that_each_adds": [0.68, 2.29, 0.01, 1.15, 1.13, 0.48], "other_optical_frequencies_cm-1": [], "highest_polar_longitudinal_frequency_cm-1": 1286}, "structure": {"cell": {"a": 4.326, "c": 5.252}, "sites": [["Ba", "1a", 0, 0, 0], ["Ga", "1b", "1/3", "2/3", 0.4523], ["Ge", "1c", "2/3", "1/3", 0.5525], ["H", "1b", "1/3", "2/3", 0.1246]], "relaxed_in": "r²SCAN", "starting_structure": "a calculated one from the Materials Project"}, "ground_state": {"method": "r²SCAN", "program": "dft", "energy_above_hull_meV_per_atom": 0, "magnetic_order": "none"}, "notes_on_the_results": {"notes": ["The k-mesh may be coarse for the vibrations. It wasn't refined further, since a small error in their forces would change the static permittivity by under 4%.", "The least direct gap is only 0.57 eV in r²SCAN, whose gaps are usually too narrow, so the electronic permittivity and the figures that grow with it may be too large. In our tests r²SCAN's ε∞ was 7% above measurement in GaAs, but 29% in Cu₂O, whose band edge has d states.", "Of the 5.74 that the ions add to the mean permittivity, 2.29 comes from the vibration at 110 cm⁻¹ (kinetic energy 47% Ba and 45% Ge), 1.15 from that at 231 cm⁻¹ (51% Ga and 49% Ge) and 1.13 from that at 863 cm⁻¹ (100% H). The lowest vibration that adds 0.1 or more is at 101 cm⁻¹ (51% Ba, 25% Ga and 25% Ge), and adds 0.68. The polar vibrations' mean frequency, weighted by what each adds and taken over inverse squares, is 143 cm⁻¹.", "The lowest optical vibration's kinetic energy is 51% Ba, 25% Ga and 25% Ge, and the highest one's 99% H.", "The remaining notes are on the crystal's structure and ground state.", "At its size, the gap in r²SCAN is typically 20 to 40% too narrow, by our tests, and can be under half the real one."]}, "run_times": {"this_property": ["r²SCAN DFPT Γ-point phonons, permittivity and Born charges with their ground state (4 atoms, 525 k-points, 1,029-point k-mesh for the density and further k-points of its own for the field's response): 33 s on 16 vCPUs (AMD EPYC)."]}}